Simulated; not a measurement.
{"formula": "Dy2O3", "space_group": "Ia-3", "property": "point defect", "of": {"defect": "S on O's site"}, "method": {"name": "HSE06 supercell at one k-point, with the atoms relaxed from where r²SCAN left them after a search in PBEsol, and corrected for its size, with r²SCAN's changes of energy in a larger supercell of 160 atoms", "program": "VASP 6.6.1, with our DFT code for the band gap and the permittivities, and pydefect 0.10.1 for the correction", "known_error": "This sort of defect wasn't checked systematically, but donors' levels deeper than 0.1 eV were 0.3 eV from measured ones on average, and anion vacancies' 0.5 eV; those tests had no larger supercell and no relaxation in the hybrid."}, "notes": ["The remaining notes are on the crystal's structure and ground state.", "Dy is calculated as trivalent, with its 4f electrons held in the core, so their moment and levels are left out. Its PAW file is pslibrary's, regenerated with an added f projector that was set by agreement with VASP.", "The gap in r²SCAN is usually too narrow, but the 4f levels that are left out, above all Pr's and Tb's, can really lie inside a wide gap, and make the real one narrower still."], "caution": "Some of these results are doubtful; see the notes after them.", "structure": {"cell": {"a": 10.598}, "sites": [["Dy", "8a", 0, 0, 0], ["Dy", "24d", 0.2825, 0, 0.25], ["O", "48e", 0.0986, 0.141, 0.6295]], "relaxed_in": "r²SCAN", "starting_structure": "a calculated one from the Materials Project"}, "values": {"host_band_gap_eV": 5.48, "stable_charges": [4, 2, 0, -1], "further_charges_may_be_stable": true, "transition_levels": [{"charges": "+4/+2", "above_valence_band_eV": 1.05, "below_conduction_band_eV": 4.44}, {"charges": "+2/0", "above_valence_band_eV": 1.73, "below_conduction_band_eV": 3.76}, {"charges": "0/-1", "above_valence_band_eV": 5.2, "below_conduction_band_eV": 0.28}]}, "ground_state": {"method": "r²SCAN", "program": "our DFT code", "energy_above_hull_meV_per_atom": 0, "magnetic_order_without_4f_moments": "none"}, "notes_on_the_results": {"notes": ["Charges from +4 to −2 were calculated, in a supercell of 80 atoms whose images lie 10.6 Å apart. There, at one mean-value k-point, away from Γ, VASP relaxed 50 defect structures with PBEsol, and then, with r²SCAN, the best at each charge that the defect held. A relaxation stops, often at its first step in the second functional, once it is predicted to gain under 4 meV more in the first or 8 meV in the second, and that gain is counted. One that runs out of steps may have up to 50 meV left. The size correction (after Kumagai and Oba) uses a static permittivity of 12.8.", "VASP then relaxed the perfect cell and eight of the defect's structures in HSE06, on the same lattice. The perfect cell's atoms moved by up to 0.01 Å, which gained 0.01 eV, and the defect's structures were given the same moves beforehand. The valence-band top is the perfect cell's highest level, moved by r²SCAN's step from its k-point to the true top, and the gap of 5.5 eV is HSE06's by our DFT code. The 4f electrons of Dy are held in the core, so any band edge, level or trapping that they would bring is left out.", "With r²SCAN, VASP also relaxed the states that are stable or nearly so in a larger supercell, of 160 atoms whose images lie 15.0 Å apart, and corrected them likewise. That changed their energies by +0.17 eV at +4, +0.14 eV at +3, +0.03 eV at +2, −0.04 eV at +1, −0.04 eV at 0, 0.00 eV at −1 and +0.07 eV at −2. HSE06 wasn't run in that cell, and its energies at those charges are given the same changes.", "As the Fermi level rises through the gap, the defect's charge goes from +4 to +2, then 0, then −1. (+4/+2) lies 1.05 eV above the valence-band top and 4.44 eV below the conduction-band bottom. It takes more than one electron at once (negative U), and there the charge +3 lies 0.84 eV higher. (+2/0) lies 1.73 eV above the valence-band top and 3.76 eV below the conduction-band bottom. It takes more than one electron at once (negative U), and there the charge +1 lies 0.35 eV higher. (0/−1) lies 5.20 eV above the valence-band top and 0.28 eV below the conduction-band bottom.", "Counting from the valence-band top, the study from r²SCAN's energies, in the same gap, has (+4/+2) at 0.92 eV; (+2/0) at 1.65 eV; (0/−1) at 5.15 eV.", "At a charge of 0, it has 4 Dy at 2.49 to 2.71 Å and 2 O at 2.90 to 2.98 Å, where O had 4 Dy at 2.25 to 2.33 Å and 1 O at 2.92 Å, and lies 0.4 Å off the site. At a charge of −1, with one unpaired electron and 79% of the atoms' spin on four Dy, it has 4 Dy at 2.49 to 2.71 Å and 2 O at 2.91 to 2.98 Å, where O had 4 Dy at 2.25 to 2.33 Å and 1 O at 2.92 Å, and lies 0.4 Å off the site. At a charge of +2, it has 1 O at 1.69 Å, where O had 4 Dy at 2.25 to 2.33 Å, and lies 1.3 Å off the site. At a charge of +4, it has 2 O at 1.61 Å, where O had 4 Dy at 2.25 to 2.33 Å, and lies 2.2 Å off the site.", "The defect's own relaxation in HSE06 gained 0.05 eV at +4, 0.14 eV at +3, 0.02 eV at +2, 0.02 eV at +1, 0.01 eV at 0, 0.02 eV at −1 and 0.02 eV at −2.", "The following capture's numbers are only for information, and aren't settled, since one of its two states isn't counted as stable. At a charge of +2 the defect can capture an electron from the conduction-band bottom, which frees 3.41 eV. The atoms then move, by 4.8 amu^½ Å in mass-weighted distance, and give 2.20 eV to phonons, so the emission peaks at 1.21 eV. Of that relaxation, 0.34 eV is the correction for the cell's size, mostly for the ions' polarisation beyond it. The motion and its forces are only those within the cell. By the forces that set off that motion, the phonons' mean energy is 54 meV, and so the Huang–Rhys factor is 41. That makes the band 0.81 eV wide at half its height in the cold, and 0.92 eV at 300 K. The two states' parabolas cross 0.17 eV up, which is the classical barrier to capture without light. Any error in HSE06's gap passes into these energies. This capture is at the level (+2/+1), 2.07 eV above the valence-band top and 3.41 eV below the conduction-band bottom. That isn't among the levels above, since the state at a charge of +1 misses being stable by 0.35 eV where it comes nearest. In that state, with one unpaired electron and 79% of the atoms' spin on one O and one S, it has 1 O at 2.37 Å and 3 Dy at 2.48 to 2.63 Å, where O had 4 Dy at 2.25 to 2.33 Å, and lies 0.8 Å off the site.", "No charge more positive than +4 was calculated, though it may reach one, so a level may be missing. At a charge of +4 it has moved so far that it is really an interstitial beside a vacancy. An electron that might trap itself beside it wasn't sought. Only the nearest neighbours are listed, so longer bonds may be left out.", "HSE06 often makes so wide a gap too narrow, by a few tenths of an eV or, in the widest, by over 2 eV, so levels may lie further from one edge or both than is given, and one just inside the true gap may be missed.", "The remaining notes are on the crystal's structure and ground state.", "Only estimates put some other structures of this formula higher, so one may still be lower. They rest partly on a stored DFT result in VASP's r²SCAN+rVV10, shifted by a fit to the scale of our DFT code's r²SCAN, and partly on a structure that a learned potential relaxed, and DFT didn't."]}, "run_times": {"this_property": ["Our DFT code, r²SCAN single point (40 atoms, 3×3×3 k-mesh): 10 s on 4 vCPUs (AMD EPYC).", "Our DFT code, HSE06 single point with band energies (40 atoms, 2×2×2 k-mesh, bands at 2 k-points): 2.6 min on 16 vCPUs (AMD EPYC).", "Our DFT code, r²SCAN single point with band energies (40 atoms, 32 k-points, bands at 4 k-points): 18 s on 4 vCPUs (AMD EPYC).", "Our DFT code, r²SCAN DFPT Γ-point phonons, permittivity and Born charges with their ground state (40 atoms, 3×3×3 k-mesh): 9.3 min on 16 vCPUs (AMD EPYC).", "pydefect, finite-size charge corrections, 76 runs: 2 to 4 s each on 4 vCPUs, summing to 3.0 min.", "Its runs, timed or not, include those on the perfect crystal, and the semilocal search for the defect's structures."]}}